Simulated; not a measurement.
{"formula": "K2Pb2Te2Se", "space_group": "C2/m", "property": "refractive index and optical absorption", "method": {"name": "r²SCAN with spin–orbit coupling, by independent particles, with the shift that would give HSE06's gap without the coupling, and without excitons, local fields or phonons", "program": "dft", "known_error": "In our tests it missed 15 measured gaps of compounds of Tl, Pb or Bi by 0.4 eV on average, mostly too low, and eight refractive indices were 4% too high."}, "notes": ["Each transition is smeared by 0.1 eV, which limits how well an onset is placed.", "The remaining notes are on the crystal's structure and ground state.", "Without spin–orbit coupling, the gap in r²SCAN+rVV10 of a compound of Pb, Bi or Po can be far wider than the real one, as it is in PbTe and Bi₂Te₃.", "With spin–orbit coupling a gap in r²SCAN+rVV10 is usually too narrow, so it needn't be nearer the real one than the gap without."], "caution": "Some of these results are doubtful; see the notes after them.", "values": {"refractive_index_at_long_wavelengths": 3.01, "electronic_permittivity": 9.2, "refractive_index_at_589_nm": 2.97, "refractive_index_at_589_nm_by_polarisation": {"perpendicular to the ab plane": 2.66, "along b": 3.04, "along a": 3.16}, "birefringence_at_long_wavelengths": 0.909, "birefringence_at_589_nm": 0.499, "abbe_number": null, "onset_of_direct_absorption_at_1_per_μm_eV": 0.91, "onset_above_band_gap_eV": 0.21, "onset_of_direct_absorption_at_10_per_μm_eV": 1.61, "direct_absorption_at_589_nm_per_μm": 15, "efficiency_of_an_ideal_solar_cell_0.5_μm_thick_by_direct_absorption_percent": 20.3}, "structure": {"cell": {"a": 16.015, "b": 4.721, "c": 8.059, "beta": 116.21}, "sites": [["K", "4i", 0.4721, 0, 0.2476], ["Pb", "4i", 0.1952, 0, 0.2684], ["Te", "4i", 0.1538, 0, 0.602], ["Se", "2a", 0, 0, 0]], "relaxed_in": "r²SCAN+rVV10", "starting_structure": "a calculated one from the Alexandria database"}, "ground_state": {"method": "r²SCAN+rVV10", "program": "dft", "energy_above_hull_meV_per_atom": 94, "magnetic_order": "none"}, "notes_on_the_results": {"notes": ["Every transition is moved up by 0.15 eV, which without the coupling would make the least direct gap 1.38 eV, as in HSE06. The coupling narrows r²SCAN's least direct gap by 0.47 eV, to 0.77 eV, which the shift makes 0.91 eV. It narrows r²SCAN's band gap by 0.45 eV, and the same change turns the 1.16 eV in HSE06 into 0.70 eV.", "Some polarisation reaches 1 per μm at 0.91 eV, and at 1.08 eV all of them do, a spread of 0.17 eV. The first polarisation lies at 56° from a and the last at 30° from c, 89° apart.", "Up to 8 eV, the mean ε₂, smoothed by 0.1 eV, has peaks of 4.4 at 1.2 eV and 10 at 3.8 eV.", "Light of 589 nm lies above the direct gap, so the index there is the real part of a complex one, which we haven't tested and which can change fast with the wavelength. The mean index rises by 0.0042 from 656 to 486 nm, for an Abbe number of 472.1, which doesn't count, since the crystal absorbs at or near those wavelengths.", "The mean indices, the absorption, its onsets and the efficiency are from n and k averaged over the three principal polarisations, whose permittivities are the eigenvalues of the complex tensor. The electronic permittivity is the mean of those eigenvalues in the static limit, and so needn't be the mean index squared. At 589 nm the three polarisations have indices of 2.88, 2.99 and 3.04, and coefficients 4πk/λ of 9.0, 25 and 12 per μm. The principal polarisations aren't all linear here, so their indices differ from those of linear ones, which give the birefringence. The onsets that are given for single polarisations are for linear ones, which needn't be these. Where the polarisations differ much, a real film or powder can be far from their mean, depending on its grains' size and orientation.", "Sunlight (AM1.5G) offers 60.5 mA/cm² above the band gap of 0.70 eV, of which a film 500 nm thick on a mirror, with no reflection at its front, absorbs 51.8 by direct transitions. With only the radiative loss of a perfect absorber with that gap, a film's efficiency would be 20.3%.", "Without the coupling, by the same functional and shift, absorption would reach 1 per μm at 1.43 eV, which is 0.27 eV above its band gap of 1.16 eV; the spread between polarisations would be 0.41 eV; at 589 nm the absorption would be 21 per μm and the index 3.28; a film's efficiency would be 24.7%."]}, "run_times": {"this_property": ["r²SCAN single point, 2 runs (7 atoms): 8 s (36 k-points) and 14 s (144 k-points) on 4 vCPUs (Intel Xeon).", "r²SCAN single point with band energies, 4 runs (7 atoms, 36 k-points): from 11 s (bands at 37 k-points) to 20 s (bands at 86 k-points) on 4 vCPUs (Intel Xeon), summing to 57 s.", "HSE06 single point with band energies (7 atoms, 72 k-points, bands at 6 k-points): 25 s on 16 vCPUs (Intel Xeon).", "r²SCAN+SOC single point with band energies (7 atoms, 36 k-points, with a search for the band edges over many further k-points): 9 s on 16 vCPUs (Intel Xeon).", "r²SCAN+SOC single point with independent-particle optics (7 atoms, 225 k-points, 1,800-point k-mesh for the optics, 188 bands): 6.8 min on 16 vCPUs (Intel Xeon).", "r²SCAN single point with independent-particle optics (7 atoms, 225 k-points, 1,800-point k-mesh for the optics, 94 bands): 28 s on 16 vCPUs (AMD EPYC).", "r²SCAN single point with independent-particle optics (7 atoms, 60 k-points, 30-point k-mesh for the optics, 94 bands, k·p interpolation between the k-points): 43 s on 4 vCPUs (Intel Xeon).", "Together these used 2.2 vCPU-hours."]}}